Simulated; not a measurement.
{"formula": "Na3LiSn2O6", "space_group": "C2/m", "property": "band gap", "method": {"name": "HSE06, without phonons or spin–orbit coupling, but for the values that name the coupling", "program": "dft", "known_error": "In our tests on crystals other than halides to which it gave 4 to 6 eV, HSE06 missed 14 measured band gaps by 0.4 eV on average, nearly always too narrow, and 28 edges of absorption by as much, either way."}, "notes": ["HSE06's band edges were sought on its k-mesh, at points where the ground state's bands lie at or near their edges, and where its own levels pointed to a narrower gap. So a place that symmetry doesn't fix is usually taken from those bands, and is only rough.", "The change that spin–orbit coupling makes to the gap is from HSE06 made self-consistent with it.", "Coordinates of k are in the reciprocal axes of the conventional cell."], "caution": "The crystal's structure or ground state is in some doubt; see the notes after the results.", "structure": {"cell": {"a": 5.499, "b": 9.56, "c": 5.522, "beta": 107.14}, "sites": [["Na", "2a", 0, 0, 0], ["Na", "4h", 0, 0.1571, 0.5], ["Li", "2d", 0, 0.5, 0.5], ["Sn", "4g", 0, 0.3333, 0], ["O", "4i", 0.3126, 0, 0.7701], ["O", "8j", 0.2505, 0.3179, 0.7843]], "relaxed_in": "r²SCAN", "starting_structure": "a calculated one from the Open Quantum Materials Database"}, "values": {"band_gap_eV": 4.49, "gap_type": "indirect", "valence_top_at": "near k = (0.44, 0.54, 0.11)", "conduction_bottom_at": "Γ", "least_direct_gap_eV": 4.67, "least_direct_gap_at": "Γ", "band_gap_with_spin_orbit_eV": 4.49, "least_direct_gap_with_spin_orbit_eV": 4.67}, "ground_state": {"method": "r²SCAN", "program": "dft", "energy_above_hull_meV_per_atom": 20, "band_gap_eV": 3.52, "band_gap_with_spin_orbit_eV": 3.53, "magnetic_order": "none"}, "notes_on_the_results": {"notes": ["The remaining notes are on the crystal's structure and ground state.", "The crystal lies 20 meV per atom above another structure of this formula, one from Alexandria in space group C2/m too but with its atoms arranged differently."]}, "run_times": {"this_property": ["HSE06 single point with band energies, 2 runs (12 atoms): 4 s (3×3×3 k-mesh, bands at 1 k-point) and 9 s (36 k-points, bands at 4 k-points) on 16 vCPUs (Intel Xeon).", "HSE06+SOC single point with band energies (12 atoms, 3×3×3 k-mesh, bands at 1 k-point): 33 s on 16 vCPUs (Intel Xeon).", "Together these used 12 vCPU-minutes."]}}